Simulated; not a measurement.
{"material": "amorphous Si₆₅Ge₂₄Zr₁₁ oxide", "family": "silicate glasses and oxynitrides", "design": {"base": "Si", "second": "Zr", "second_percent": 11, "third": "Ge", "third_percent": 24, "fourth": null, "fourth_percent": 0, "nitrogen": 0}, "nominal_atomic_percent": {"Ge": 8.0, "O": 66.67, "Si": 21.67, "Zr": 3.67}, "method": "The learned potential PET-MAD-S 1.6 cooled 6 melts of about 100 atoms (starting temperature 3900 to 4500 K) at 86 to 99 K/ps, with its pressure corrected to DFT's, to 45% of their starting temperature, and then to 300 K in a few ps. r²SCAN+rVV10 then relaxed each glass's atoms and volume at 0 K. Springs kept the hot anions from pairing. So fast a quench leaves more disorder than a real glass has, and the composition may really crystallise or unmix. VASP then calculated the cells in r²SCAN+rVV10 at one k-point, without spin. A cell counts as relaxed if no force is over 0.15 eV/Å. A learned potential proposes how the ions follow a strain or a field, and directions in which it slides are pinned. That can leave one cell's modulus a fifth too high. The moduli are Voigt's averages, an upper bound. Neighbours are counted within 1.32 times the cation's usual distance to its three nearest anions, and their means are over the cations. The mean bond length averages each kind of bond's median. The formation energy is from the elements' crystals and molecules, whose runs had their own cutoff and k-meshes, with no correction. The electrons' responses are plain r²SCAN's. The spectrum is of independent electrons on a finer mesh, with the empty bands raised by HSE06's shift. Tauc's line is fitted where α is 30,000 to 200,000 per cm, and no gap is given where it ends well below the cells' lowest transitions. The index is at 633 nm, from ε∞ in a finite field, with that spectrum's dispersion.", "check_against_measurements": {"summary": "Against measurements on dense films and bulk glasses of oxides and oxynitrides, this method's mean error, and its root-mean-square error in a change, were: density 1% low and 5% (45 cases); Young's modulus 18% low and 21% (29 cases); index 1% high and 3% (34 cases); dielectric constant κ 3% low and 37% (76 cases); Tauc gap 13% low and 23% (31 cases, and 1 with no value). Over amorphous materials of all sorts, they were 1% high and 2% for 50 bond lengths, and 1% high and 13% for 53 coordination numbers. No formation energy or thermal conductivity was compared.", "properties": {"density": {"bar": "met", "least_change_taken_as_resolved": "12%"}, "Young's modulus": {"bar": "missed, with an error in a change of 21% (23% among films), against a bar of 11% and 64% for predicting no change", "least_change_taken_as_resolved": "26%"}, "refractive index": {"bar": "missed, with an error in a change of 4.1% among films, against a bar of 3.5% and 19% for predicting no change", "least_change_taken_as_resolved": "7%"}, "dielectric constant κ": {"bar": "missed, with an error in a change of 37% (45% among films), against a bar of 15% and 90% for predicting no change", "least_change_taken_as_resolved": "57%"}, "Tauc gap": {"bar": "missed, with an error in a change of 23%, against a bar of 9% and 39% for predicting no change", "least_change_taken_as_resolved": "26%"}, "mean bond length": {"bar": "missed, with an error in a change of 2.7% among films, against a bar of 2% and 22% for predicting no change", "least_change_taken_as_resolved": "4%"}, "mean coordination number": {"bar": "missed, with an error in a change of 13% (15% among films), against a bar of 10% and 69% for predicting no change", "least_change_taken_as_resolved": "17%"}}}, "density_g_per_cm3": {"mean": 2.817, "standard_error": 0.079, "cells": 6}, "youngs_modulus_gpa": {"mean": 63.868, "standard_error": 3.38, "cells": 6}, "refractive_index": {"mean": 1.558, "standard_error": 0.022, "cells": 4}, "static_dielectric_constant": {"mean": 5.053, "standard_error": 0.223, "cells": 4}, "tauc_gap_ev": {"mean": 6.084, "standard_error": 0.053, "cells": 4}, "mean_coordination": {"mean": 4.154, "standard_error": 0.018, "cells": 6}, "mean_bond_length_angstrom": {"mean": 1.707, "standard_error": 0.003, "cells": 6}, "formation_energy_ev_per_atom": {"mean": -2.722, "standard_error": 0.005, "cells": 6}, "reuss_lower_bound_on_youngs_modulus_gpa": 55.704, "neighbours": {"Ge": {"O": {"number": 4.021, "median_distance_angstrom": 1.747}}, "O": {"Ge": {"number": 0.48, "median_distance_angstrom": 1.747}, "Si": {"number": 1.303, "median_distance_angstrom": 1.622}, "Zr": {"number": 0.294, "median_distance_angstrom": 2.02}}, "Si": {"O": {"number": 4.0, "median_distance_angstrom": 1.622}}, "Zr": {"O": {"number": 5.364, "median_distance_angstrom": 2.02}}}, "spectrum": {"note": "Near and below the gap it includes the defect states that so fast a quench leaves.", "photon_energy_ev": [5.1, 5.6, 6.1, 6.6, 7.1, 7.6, 8.1, 8.6, 9.1], "epsilon_2": [0.0, 0.0, 0.03, 0.171, 0.495, 1.003, 1.254, 1.269, 1.288]}, "notes_on_the_results": {"remarks": ["HSE06's highest filled and lowest empty levels at Γ, which may be a defect's, lie 5.81, 5.71, 5.76, 5.84 eV apart in the cells. It puts the six levels on each side of the gap 1.27 eV further apart, on average, than r²SCAN does.", "Tauc's line is fitted to the cells' mean r²SCAN spectrum of independent electrons, raised by that much, where α is 30,000 to 200,000 cm⁻¹. α first reaches 10,000 cm⁻¹ at 6.30 eV and 100,000 cm⁻¹ at 7.15 eV.", "The cells' own indices are 1.530, 1.537, 1.544, 1.621, and those cells' mean density is 2.829 g/cm³."]}, "run_times": ["melt and quench on the learned potential PET-MAD-S 1.6 (with VASP's single points, to correct its pressure), 6 runs (99 to 102 atoms): 7,019 to 9,919 s each on 4 vCPUs (AMD EPYC).", "r²SCAN+rVV10 relaxation in VASP, 6 runs (99 to 102 atoms): 550 to 1,541 s each on 16 vCPUs (AMD EPYC, Intel Xeon).", "r²SCAN response to a field in VASP, 4 runs (99 to 102 atoms): 1,474 to 3,152 s each on 16 vCPUs (AMD EPYC).", "r²SCAN+rVV10 force constants in VASP, 4 runs (99 to 102 atoms): 1,177 to 1,737 s each on 16 vCPUs (AMD EPYC).", "r²SCAN+rVV10 elastic constants in VASP, 6 runs (99 to 102 atoms): 1,809 to 3,466 s each on 16 vCPUs (AMD EPYC).", "HSE06 levels in VASP, 4 runs (99 to 102 atoms): 180 to 354 s each on 16 vCPUs (AMD EPYC).", "r²SCAN optical spectrum in VASP, 4 runs (99 to 102 atoms): 574 to 1,047 s each on 16 vCPUs (AMD EPYC, Intel Xeon).", "r²SCAN response to a field in VASP (again, by damped steps, as the Born charges had missed their sum rule) (99 atoms): 2,205 s on 16 vCPUs (AMD EPYC)."]}